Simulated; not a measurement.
{"formula": "Sr3AlO", "space_group": "Pm-3m", "property": "phonon-limited electrical resistivity", "method": {"name": "An attempt at harmonic phonons and their coupling to the electrons by linear response in r²SCAN, without spin–orbit coupling, and then at the Boltzmann equation, whose result our own script scales to the converged plasma energy", "program": "dft", "known_error": "In our tests it gave 0.35 to 1.6 times the measured resistivities of 37 compounds, and typically 0.85 times."}, "notes": ["The second relaxation and the linear response have no dispersion forces.", "The remaining notes are on the crystal's structure and ground state.", "r²SCAN+rVV10 can give a metal moments that are too large, or that the real one lacks, and can choose the wrong order."], "caution": "Some of these results are doubtful; see the notes after them.", "values": {"resistivity_300K_microohm_cm": null}, "structure": {"cell": {"a": 5.149}, "sites": [["Sr", "3c", 0, 0.5, 0.5], ["Al", "1a", 0, 0, 0], ["O", "1b", 0.5, 0.5, 0.5]], "relaxed_in": "r²SCAN+rVV10", "starting_structure": "a calculated one from the Alexandria database"}, "ground_state": {"method": "r²SCAN+rVV10", "program": "dft", "energy_above_hull_meV_per_atom": 14, "magnetic_order": "antiferromagnetic"}, "notes_on_the_results": {"notes": ["No value is given. The ground state has moments, which a run in PBEsol didn't keep, and this calculation is of the crystal without them.", "The run's numbers follow all the same. They may be far off.", "The DFT code relaxed the crystal again in r²SCAN, where its volume is 1.1% larger. Linear response gave its harmonic phonons and their coupling to the electrons, on a mesh that stands for a supercell 16 Å wide. The electrons' smearing of 0.4 eV, with which the phonons were calculated, can hide a weak charge-density wave. For the sums over the Fermi surface, the phonons and their coupling were interpolated onto a much denser mesh.", "By the Boltzmann equation, phonons give a perfect crystal 71.2 μΩ cm at 300 K.", "Carriers, in r²SCAN: a plasma energy of 2.98 eV, 0.93 states per eV per atom at the Fermi level, and a root mean square speed of 0.32 × 10⁶ m/s. The density of states is averaged over much less than 0.1 eV, and a mean over that range differs from it.", "Scattering: λ = 0.45, and λ_tr = 0.55 with each collision counted by how much it turns the current. Half of λ_tr comes from phonons under 17.6 meV. The lifetime, by Drude's formula, is 7.74 fs.", "In μΩ cm, the resistivity is 1207 λ_tr over the square of the plasma energy in eV, times 0.97 for how fully 300 K excites the phonons, and times 0.97 for the rest: the current favours the states that scatter least, and the bands change within kT of the Fermi level. With only the temperature and the phonons' excitation changed, as in Ziman's formula, it rises by 0.354% per K at 300 K, and falls to 12.7 μΩ cm at 77 K, where that formula errs high. Half of the resistivity at 77 K comes from phonons under 13.3 meV.", "The mean free path, weighted by the current, is 3.95 nm. A square wire 8 nm wide along an edge of the cubic cell would have 81.4 μΩ cm, if its walls scatter every electron diffusely. Wires in other directions may differ: in our two tests on cubic metals, they gave up to 7% more in NiAl, and about twice as much in ReO₃.", "By Drude's formula, the resistivity is scaled from the plasma energy on the Fermi surface's mesh to the converged one. The mean free path isn't scaled, and its change with the mesh isn't given. With an eighth of the points on the mesh for the Fermi surface, the resistivity comes out 4% lower, and the wire's differs by 4%. The full mesh's density of states is within 3% of the converged one. The phonons' own mesh wasn't refined. The phonons were calculated directly at none of the wavevectors that would double the primitive cell, so an instability there could be missed.", "The remaining notes are on the crystal's structure and ground state.", "In its magnetic order, a distortion strains the crystal by up to 1.5% and shifts atoms by up to 0.01 Å, which is averaged out in the structure that is given."]}, "run_times": {"this_property": ["r²SCAN single point (5 atoms, 5×5×5 k-mesh): 5 s on 4 vCPUs (Intel Xeon).", "r²SCAN relaxation, 2 runs (5 atoms): 8 s (686 k-points, 3 steps) and 11 s (7×7×7 k-mesh, 4 steps) on 4 vCPUs (Intel Xeon).", "r²SCAN DFPT electron–phonon coupling with its ground state, Boltzmann resistivity and Eliashberg equations (5 atoms, 6×6×6 k-mesh, 3×3×3 q-mesh, 16×16×16 fine k- and q-mesh): 2.9 min on 16 vCPUs (AMD EPYC).", "Together these used 48 vCPU-minutes."]}}